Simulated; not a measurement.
{"formula": "BiSc6S3", "space_group": "P2_1/m", "property": "Bader charges", "method": {"name": "r²SCAN, with Bader's analysis of the density", "program": "our DFT code", "known_error": "In our tests on over 100 crystals, our DFT code's and VASP's mean charges of an element differed by 0.01 e in the median, and by about 0.3 e at most, in perchlorates, where our DFT code's match a calculation with all the electrons."}, "notes": ["Sites are numbered by element in the order of the structure's list, and are given only where an element's atoms differ by 0.05 e or more.", "A Bader charge is not an oxidation state: in a salt it's usually smaller, and in an alloy it also counts how the atoms share the space.", "Our own script averages the atoms' charges, and gives any maximum of the density on a bond between two like atoms of a non-metal or metalloid to those atoms.", "Electrons between the atoms, as in an electride, count as an atom's unless the density has a maximum there.", "The values leave out spin–orbit coupling."], "caution": "The crystal's structure or ground state is in some doubt; see the notes after the results.", "structure": {"cell": {"a": 9.925, "b": 3.634, "c": 11.786, "beta": 101.63}, "sites": [["Bi", "2e", 0.0562, 0.25, 0.185], ["Sc", "2e", 0.1919, 0.25, 0.9556], ["Sc", "2e", 0.3792, 0.25, 0.5093], ["Sc", "2e", 0.534, 0.25, 0.1179], ["Sc", "2e", 0.6727, 0.25, 0.7357], ["Sc", "2e", 0.7932, 0.25, 0.2938], ["Sc", "2e", 0.9123, 0.25, 0.5976], ["S", "2e", 0.15, 0.25, 0.5576], ["S", "2e", 0.5184, 0.25, 0.3357], ["S", "2e", 0.6439, 0.25, 0.9428]], "relaxed_in": "r²SCAN", "starting_structure": "a calculated one from the Alexandria database"}, "values": {"mean_charges_e": {"Bi": -1.66, "Sc": 1.17, "S": -1.79}, "charges_of_unlike_sites_e": {"Sc1": 1.18, "Sc2": 1.26, "Sc3": 1.27, "Sc4": 0.98, "Sc5": 1.0, "Sc6": 1.33, "S1": -1.78, "S2": -1.75, "S3": -1.84}, "mean_basin_volumes_Å3": {"Bi": 42.2, "Sc": 15.0, "S": 25.3}}, "ground_state": {"method": "r²SCAN", "program": "our DFT code", "energy_above_hull_meV_per_atom": 91, "magnetic_order": "antiferromagnetic", "kind_of_order_is_decided_in_this_method": false}, "notes_on_the_results": {"notes": ["The remaining notes are on the crystal's structure and ground state.", "The crystal's relaxation moved far from the starting structure.", "The magnetic order is undecided, since the lowest states are too close to rank with confidence. Only some starts reach its moments, and DFT often gives such a metal moments that the real one lacks, so this one's may not be real."]}, "run_times": {"this_property": ["Our DFT code, r²SCAN single point with Bader charges (20 atoms, 210 k-points, spin-polarised): 4.3 min on 16 vCPUs (AMD EPYC)."]}}